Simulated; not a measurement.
{"formula": "Mg3Au4Al2", "space_group": "C2/m", "property": "orbital make-up of the electronic states", "method": {"name": "r²SCAN, with Löwdin's projections of the states", "program": "our DFT code", "known_error": "In our tests on 61 crystals, our DFT code and VASP agreed within 0.05 eV on a centre and 1 point on a share nine times in ten, but another choice of orbitals often changes a share by 10 to 60% of itself, and typically moves a centre by 0.1 eV, or by 0.3 for an early metal's d and 0.7 for a metal's p."}, "notes": ["Our DFT code projects the states on free atoms' orbitals, made orthogonal by Löwdin's method, and our own script averages over energy, so counts and shares are approximate.", "A shell's centre is the mean energy of the middle 80% of its filled states, over all its element's atoms, and its marks are the means around their 10% and 90% points. Its count includes its share of the bonds, so a formally empty shell has one too.", "Energies are from the Fermi level, and states are counted down to −12 eV, or −17 for Al 3p. A shell may have gaps between its marks, so its centre is a mean and needn't be a level. Weight in a distant band can pull a mark far out, and the centre too.", "Densities of states are of both spins, and are converged to about 5%, except beside narrow peaks and in dips. Those at the Fermi level are averaged over about 0.1 eV, so beside a steep edge they take in its tail.", "These states are calculated without spin–orbit coupling, which would split Au 5d."], "caution": "Some of these results are doubtful; see the notes after them.", "structure": {"cell": {"a": 10.406, "b": 4.38, "c": 8.394, "beta": 123.01}, "sites": [["Mg", "2a", 0, 0, 0], ["Mg", "4i", 0.3506, 0, 0.3118], ["Au", "4i", 0.0647, 0, 0.3882], ["Au", "4i", 0.2902, 0, 0.9297], ["Al", "4i", 0.3538, 0, 0.6818]], "relaxed_in": "r²SCAN", "starting_structure": "a calculated one from the Alexandria database"}, "values": {"filled_shells": {"Au 5d": {"electrons_per_atom": 9.7, "centre_eV": -5.37, "lower_mark_eV": -6.5, "upper_mark_eV": -4.0}, "Al 3p": {"electrons_per_atom": 2.8, "centre_eV": -3.79, "lower_mark_eV": -7.3, "upper_mark_eV": -0.6}}, "states_at_the_fermi_level_per_eV_per_atom": 0.27, "mean_states_per_eV_per_atom_in_ranges_from_the_fermi_level": {"−1.5 to 0 eV": 0.29, "−0.3 to 0 eV": 0.28, "0 to 0.3 eV": 0.26, "0 to 1.5 eV": 0.26}, "shares_at_the_fermi_level_percent": {"Al 3p": 34, "Au 5d": 10, "the rest": 56}, "states_at_the_fermi_level_per_eV_per_atom_of_its_element": {"Au 5d": 0.058, "Al 3p": 0.41}}, "ground_state": {"method": "r²SCAN", "program": "our DFT code", "energy_above_hull_meV_per_atom": 70, "magnetic_order": "none"}, "notes_on_the_results": {"notes": ["Within 1.5 eV of the Fermi level the density of states, per eV and atom and averaged over about 0.1 eV, is highest (0.31) at the lower end of that range. Within 1.5 eV of the Fermi level it is lowest (0.24) at +1.35 eV.", "The rest of the states lies in shells that aren't named, such as most elements' outer s, or in no orbital, as between the atoms. At the Fermi level it is so large that the named shells are a poor description. Most metals' empty p shells aren't projected on, so their neighbours' counts and shares take in part of that weight."]}, "run_times": {"this_property": ["Our DFT code, r²SCAN single point with density of states (9 atoms, 9×9×9 k-mesh, 17×17×17 k-mesh for the density of states): 1.7 min on 16 vCPUs (Intel Xeon)."]}}